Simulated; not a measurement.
{"series": "Al(CH3)* → Al* + CH3* on Al₃Ti(110)", "what_changes": "the layer that covers the face", "about": "These values are gathered from the members' own records, and the series may have further members that aren't given here. A pair of members is compared in the methods that have both. The methods disagree on it if two put it in opposite orders, each by more than any stated margin, and it's otherwise too close to tell if one is within that margin. Signs are counted likewise. A percentage is null where the mean size is within the margin. Agreement between methods doesn't show that they're right.", "quantities": [{"quantity": "the top above the reactants, in eV", "methods_and_checks": ["Plane-wave PAW DFT. rev-vdW-DF2 made the structures and vibrations, from starts that learned potentials proposed, and r²SCAN+rVV10, optB88-vdW and RPBE are single points on those structures. optB88-vdW is close kin to rev-vdW-DF2, so their agreement shows little. RPBE has no dispersion, so it binds large fragments too weakly, to the slab and to each other. A star marks what is adsorbed. Energies are electronic, with no zero-point energy unless they say so. PET-MAD ran with D3 dispersion. A covered cell keeps its whole layer, and no barrier to getting through that is counted. Against 15 barriers of small molecules on Ru, Rh, Ir and NiAl, derived from measurements (three are those of functionals that match molecular beams, one of them RPBE), the mean absolute error was 0.41 eV (46% of the mean size) in rev-vdW-DF2, 0.50 (55%) in r²SCAN+rVV10, 0.35 (39%) in optB88-vdW and 0.16 (18%) in RPBE. On average rev-vdW-DF2 put the 7 from the gas 0.56 eV (77%) too low, the 5 splittings on the surface 0.29 eV (31%) too low and the 3 recombinations 0.28 eV (22%) too high. In rev-vdW-DF2, 29 differences between them of over 0.2 eV (0.87 on average) were 58% off, and 86% had the right sign. So rev-vdW-DF2 missed our pass mark (0.2 eV and 25%, with differences under 50% off and 85% right in sign). RPBE met it. Trends between faces are barely tested. No measured case had a halogen, a precursor or a large ligand, or was on Mo or a silicide. That check is of clean faces. Among spectators only two values were checked, water's binding among O on Ru and CO's barrier to burning among O on Rh (with 0.44 of a layer, against the measured 0.5), and the mean absolute error was 0.18 eV (20% of the mean size) in rev-vdW-DF2, 0.33 (37%) in r²SCAN+rVV10, 0.18 (21%) in optB88-vdW and 0.27 (30%) in RPBE. These are too few for a pass."], "members": [{"member": "none", "rev-vdW-DF2": 1.08, "r²SCAN+rVV10": 1.27, "optB88-vdW": 1.08, "RPBE": 1.22}, {"member": "Al(CH3)*, 8 in the cell, or 5.7 a nm²", "note": "Its own record lists doubts. ", "rev-vdW-DF2": 0.67, "r²SCAN+rVV10": 0.82, "optB88-vdW": 0.66, "RPBE": 0.66}, {"member": "C*, 15 in the cell, or 10.7 a nm²", "note": "Its own record lists doubts. ", "rev-vdW-DF2": 0.66, "r²SCAN+rVV10": 0.63, "optB88-vdW": 0.72, "RPBE": 0.69}], "agreement": {"margin": 0.05, "all methods but RPBE": {"on_each_member's_sign": {"agree": 3, "disagree": 0}, "on_each_pair's_order": {"agree": 2, "disagree": 1}}, "all methods": {"on_each_member's_sign": {"agree": 3, "disagree": 0}, "on_each_pair's_order": {"agree": 2, "disagree": 1}}, "r²SCAN+rVV10 against rev-vdW-DF2": {"on_each_member's_sign": {"agree": 3, "disagree": 0}, "on_each_pair's_order": {"agree": 2, "disagree": 0, "too_close_to_tell": 1}, "mean_difference": 0.103, "mean_absolute_difference_as_percent_of_the_mean_size": 15.4, "mean_absolute_difference_in_changes_between_members_as_percent_of_their_mean_size": 52.4}, "optB88-vdW against rev-vdW-DF2": {"on_each_member's_sign": {"agree": 3, "disagree": 0}, "on_each_pair's_order": {"agree": 2, "disagree": 0, "too_close_to_tell": 1}, "mean_difference": 0.0167, "mean_absolute_difference_as_percent_of_the_mean_size": 2.9, "mean_absolute_difference_in_changes_between_members_as_percent_of_their_mean_size": 16.7}, "RPBE against rev-vdW-DF2": {"on_each_member's_sign": {"agree": 3, "disagree": 0}, "on_each_pair's_order": {"agree": 2, "disagree": 0, "too_close_to_tell": 1}, "mean_difference": 0.0533, "mean_absolute_difference_as_percent_of_the_mean_size": 7.5, "mean_absolute_difference_in_changes_between_members_as_percent_of_their_mean_size": 35.7}}}]}